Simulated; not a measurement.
{"formula": "BaYCuSe3", "space_group": "Cmcm", "property": "core-level binding energy in X-ray photoemission", "of": {"line": "Se 3d5/2"}, "method": {"name": "HSE06 without the valence electrons' spin–orbit coupling, with a core electron taken out of one atom in a supercell of 36 atoms, and the valence electrons relaxed (ΔSCF)", "program": "dft", "known_error": "In our tests without moments, this calculation in HSE06 put 15 measured lines of elements past Ti too low by 0.4 to 2.8 eV, so only differences between one element's crystals should be set against measurements."}, "notes": ["The hole leaves the supercell charged. The DFT code adds 0.31 eV for its periodic images, with the electrons' permittivity of 6.2 to 7.0 that it gives in r²SCAN.", "Counted from the valence band's top, an energy tells as much of that top as of the atom's charge, and a spectrum that is counted from the Fermi level would lie higher.", "The sites of Se are numbered as the structure lists them, and a value without a site is the mean over its atoms.", "The energies are the calculation's own, with no measured line to set their scale. In the supercell, the DFT code's search for a lower state of the electrons was off. Satellites, vibrations and surfaces are left out.", "The remaining notes are on the crystal's structure and ground state.", "r²SCAN+rVV10 puts Cu's and Ag's filled d levels too high, so such a compound's gap is typically 0.6 to 1.1 eV too narrow, and can close."], "values": {"binding_energy_from_the_valence_band_top_eV": 52.59, "binding_energy_from_the_valence_band_top_by_site_eV": {"Se1": 52.82, "Se2": 52.48}, "counted_from": "the valence band's top"}, "structure": {"cell": {"a": 4.148, "b": 13.908, "c": 10.591}, "sites": [["Ba", "4c", 0, 0.2538, 0.25], ["Y", "4a", 0, 0, 0], ["Cu", "4c", 0, 0.533, 0.25], ["Se", "4c", 0, 0.9321, 0.25], ["Se", "8f", 0, 0.3648, 0.5616]], "relaxed_in": "r²SCAN+rVV10", "starting_structure": "a calculated one from the Materials Project"}, "ground_state": {"method": "r²SCAN+rVV10", "program": "dft", "energy_above_hull_meV_per_atom": 0, "magnetic_order": "none"}, "notes_on_the_results": {"notes": ["The same calculation in plain r²SCAN gives a mean of 54.05 eV. Part of that difference is the core's own, and alike in all of the element's crystals."]}, "run_times": {"this_property": ["HSE06 single point (12 atoms, 24 k-points): 17 s on 16 vCPUs (AMD EPYC).", "r²SCAN DFPT permittivity and Born charges with their ground state (12 atoms, 120 k-points, further k-points of its own for the field's response): 46 s on 16 vCPUs (AMD EPYC).", "pydefect, image-charge correction: 2 s on 4 vCPUs (AMD EPYC).", "HSE06 ΔSCF core-level binding energy from a ground state and a spin-polarised core-hole run, 2 runs (36 atoms, 8 k-points): 14 to 17 min each on 32 vCPUs (AMD EPYC).", "r²SCAN+rVV10 single point (12 atoms, 24 k-points): 10 s on 4 vCPUs (AMD EPYC).", "r²SCAN single point (12 atoms, 24 k-points): 9 s on 4 vCPUs (Intel Xeon).", "r²SCAN ΔSCF core-level binding energy from a ground state and a spin-polarised core-hole run, 2 runs (36 atoms, 8 k-points): 75 s to 1.9 min each on 16 vCPUs.", "Together these used 18 vCPU-hours."]}}